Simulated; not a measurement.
{"formula": "SrIn8Bi6", "space_group": "R-3", "property": "Bader charges", "method": {"name": "r²SCAN+rVV10, with Bader's analysis of the density", "program": "our DFT code", "known_error": "In our tests on over 100 crystals, our DFT code's and VASP's mean charges of an element differed by 0.01 e in the median, and by about 0.3 e at most, in perchlorates, where our DFT code's match a calculation with all the electrons."}, "notes": ["Sites are numbered by element in the order of the structure's list, and are given only where an element's atoms differ by 0.05 e or more.", "A Bader charge is not an oxidation state: in a salt it's usually smaller, and in an alloy it also counts how the atoms share the space.", "Our own script averages the atoms' charges, and gives any maximum of the density on a bond between two like atoms of a non-metal or metalloid to those atoms.", "Electrons between the atoms, as in an electride, count as an atom's unless the density has a maximum there.", "The values leave out spin–orbit coupling."], "structure": {"cell": {"a": 8.843, "c": 21.691}, "sites": [["Sr", "3a", 0, 0, 0], ["In", "6c", 0, 0, 0.3364], ["In", "18f", 0.006, 0.3196, 0.1182], ["Bi", "18f", 0.0051, 0.3536, 0.9259]], "relaxed_in": "r²SCAN+rVV10", "starting_structure": "a calculated one from the Alexandria database"}, "values": {"mean_charges_e": {"Sr": 1.38, "In": 0.25, "Bi": -0.56}, "charges_of_unlike_sites_e": {"In1": 0.31, "In2": 0.23}, "mean_basin_volumes_Å3": {"Sr": 21.7, "In": 29.6, "Bi": 38.5}}, "ground_state": {"method": "r²SCAN+rVV10", "program": "our DFT code", "energy_above_hull_meV_per_atom": 64, "magnetic_order": "none"}, "run_times": {"this_property": ["Our DFT code, r²SCAN+rVV10 single point with Bader charges (15 atoms, 6×6×6 k-mesh): 31 s on 16 vCPUs (Intel Xeon)."]}}